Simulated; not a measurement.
{"formula": "CaRu2O6", "space_group": "P-31m", "property": "surface energy and band edges", "of": {"face": "(0 0 0 1)", "terminations": ["3 O, with 2 Ru at 1.04 Å beneath it as cut", "Ca, with 3 O at 1.41 Å beneath it as cut"]}, "method": {"name": "r²SCAN on a slab", "program": "dft"}, "notes": ["The cut breaks 12.9 Ca–O (2.38 Å) bonds per nm², for the two new faces together.", "The slab's two sides differ, so its energy and stress are their means, and any pair of numbers is in the order of the terminations.", "The slab is bare and stoichiometric. A learned potential (PET-OMat) chose its cut.", "The remaining notes are on the crystal's structure and ground state.", "r²SCAN can choose the wrong magnetic order, or give one to a crystal that really has none."], "caution": "Some of these results are doubtful; see the notes after them.", "values": {"mean_surface_energy_J_per_m2": null, "ionisation_energy_eV": null, "electron_affinity_eV": null}, "structure": {"cell": {"a": 5.176, "c": 4.906}, "sites": [["Ca", "1a", 0, 0, 0], ["Ru", "2d", "1/3", "2/3", 0.5], ["O", "6k", 0.3713, 0, 0.287]], "relaxed_in": "r²SCAN", "starting_structure": "a calculated one from the Alexandria database", "slab": {"atoms": 54, "thickness_A": 29.4, "surface_cell": {"a": 5.18, "b": 5.18, "gamma": 120.0}}}, "ground_state": {"method": "r²SCAN", "program": "dft", "energy_above_hull_meV_per_atom": 0, "magnetic_order": "antiferromagnetic"}, "notes_on_the_results": {"notes": ["As cut, the slab has an electric field inside, from a polar cut or from charge that passes between its sides, and it wasn't relaxed. Another termination of this face needn't have one. Such a field tilts a slab's levels, and makes its energy depend on its thickness. So its figures are unreliable, and none is given as a value.", "The remaining notes are on the crystal's structure and ground state.", "Without a U, the gap in r²SCAN of a compound with moments on an open d shell can be several times too narrow.", "The ground state leaves out spin–orbit coupling, which is strong on Ru, and can change or remove the moments, and with them the order and any gap."], "on_the_method": {"known_error": "None applies, since it gives no value."}}, "run_times": {"this_property": ["The learned potential PET-OMat, first guess at the structure, which DFT may not use (18 atoms): 7 s on 4 vCPUs (AMD EPYC).", "The learned potential PET-OMat, screening and relaxations of candidate slabs, 4 runs: from 2.4 min (at most 96 atoms, 1 face) to 7.8 min (at most 200 atoms, 4 faces) on 16 vCPUs (AMD EPYC), summing to 20 min.", "r²SCAN single point, 14 runs (spin-polarised, cell with vacuum): from 46 s (72 atoms, 8 k-points) to 10 min (54 atoms, 121 k-points) on 16 vCPUs (AMD EPYC), summing to 38 min.", "r²SCAN single point, 5 runs (spin-polarised): from 8 s (18 atoms, 48 k-points) to 63 s (36 atoms, 96 k-points) on 4 vCPUs (AMD EPYC), summing to 2.9 min.", "r²SCAN relaxation in a fixed cell, 8 runs (spin-polarised, cell with vacuum): from 69 s (54 atoms, 8 k-points, 6 steps) to 8.0 min (108 atoms, 10 k-points, 9 steps) on 16 vCPUs (AMD EPYC), summing to 25 min.", "r²SCAN single point with band energies, 4 runs (spin-polarised, cell with vacuum): from 4.9 min to 10 min (both of those: 108 atoms, 18 k-points, bands at 22 k-points) on 16 vCPUs (AMD EPYC), summing to 28 min.", "r²SCAN single point with band energies (18 atoms, 48 k-points, bands at 1 k-point, spin-polarised): 8 s on 4 vCPUs (AMD EPYC).", "HSE06 single point with band energies (18 atoms, 48 k-points, bands at 2 k-points, spin-polarised): 32 s on 16 vCPUs (AMD EPYC).", "HSE06 single point, 3 runs (72 atoms, 8 k-points, spin-polarised, cell with vacuum): 68 min to 2.0 h each on 32 vCPUs (AMD EPYC), summing to 4.8 h.", "HSE06 single point, unfinished (54 atoms, 8 k-points, spin-polarised, cell with vacuum): 5.0 h on 16 vCPUs (AMD EPYC).", "Together these used 263 vCPU-hours.", "These runs were for 5 cuts of its faces together."]}}